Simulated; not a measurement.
{"title": "Condensation, on hydroxylated α-Al₂O₃(0001), with 15.3 bridging OH per nm²: first InMe₃ binds at O–H and loses Me as CH₄; then H₂O replaces the grafted group's Me with OH, releasing CH₄ (twice); and in this step the grafted group loses OH as H₂O to another O–H", "sort": "condensation", "process": "Steps of this sort occur in a film's cross-linking during atomic layer deposition. These molecules and this surface are one of many combinations that were calculated for comparison, and need not be a working process.", "equation": "O–H* + O–In(OH)₂* → (O)₂In(OH)* + H₂O", "notation": "A star marks what is bound to the surface. The atoms before a grafted atom count the surface's hydrogens that its ligands have taken, and it may be bonded to more. Me is methyl.", "surface": "hydroxylated α-Al₂O₃(0001), with 15.3 bridging OH per nm², carrying the product of O–H* + InMe₃ → O–InMe₂* + CH₄, and then of O–InMe₂* + H₂O → O–InMe(OH)* + CH₄, and then of O–InMe(OH)* + H₂O → O–In(OH)₂* + CH₄. Its In atom is bonded to one O and two OH of the face's own", "molecules": ["InMe₃, trimethylindium (TMIn)", "H₂O, water"], "series": [{"series": "on several surfaces: first InMe₃ binds at X–H and loses Me as CH₄; then H₂O replaces the grafted group's Me with OH, releasing CH₄ (twice); and in this step the grafted group loses OH as H₂O to another X–H", "what_changes": "the surface", "here": "hydroxylated α-Al₂O₃(0001), with 15.3 bridging OH per nm²"}, {"series": "on hydroxylated α-Al₂O₃(0001), with 15.3 bridging OH per nm²: first MMe₃ binds at O–H and loses Me as CH₄; then H₂O replaces the grafted group's Me with OH, releasing CH₄ (twice); and in this step the grafted group loses OH as H₂O to another O–H", "what_changes": "the central atom M", "here": "In"}], "method": {"slab": "The slab was cut from the bulk crystal, with 4 Al–O₃–Al layers, of which the lowest is held. Each outer Al was replaced by three H. Its back is bare and relaxed. The cell has r²SCAN+rVV10's own lattice constants. For this record DFT relaxed all but the 35 held atoms of the slab's 158 (Al₄₉InH₂₂O₈₆), in a periodic cell of 12.58 by 12.58 Å at 120° (1.37 nm²) that is 22.5 Å high. Any DFT that went into making the slab beforehand, as for its lattice constants, was done in our DFT code, another plane-wave PAW code.", "dft": "Plane-wave PAW DFT in VASP 6.6.1, with a cutoff of 500 eV, the Γ point alone, Gaussian smearing of 0.01 eV and a dipole correction. Each gas is one molecule in a box, at the same cutoff. The PAW datasets are VASP's Al, H_GW, In_d and O_GW_new, whose projectors are applied in real space on slabs. Structures were converged on r²SCAN+rVV10's own forces, to 0.03 eV/Å unless a doubt says otherwise, by our optimiser, in which a learned potential only chooses the next point. Each energy is then a single point from a fresh start, with its total moment held at a whole number. Where a closed shell on a slab had orbitals that polarise easily, or a narrow gap, a start with opposed moments was tried too, and a triplet if that won, if the gap was narrow or, in r²SCAN+rVV10, if one atom had filled and empty levels close together. A molecule with a small gap was tried at other total moments. Other methods began from r²SCAN+rVV10's moments, and on a slab kept an open shell's total. The lowest state is given, and that search can miss a lower one. The values in HSE06-D3(BJ), rev-vdW-DF2 and RPBE are such single points on r²SCAN+rVV10's structures, and not those methods' own minima or saddles. RPBE has no dispersion term, so can put a state that dispersion binds, as it does a large adsorbed molecule, far too high. Short launches in RPBE start each run, seed its spins, and print the charges of r²SCAN+rVV10's orbitals, which they then hold still. Their energies and forces, of which VASP can warn, aren't used.", "search": "Paths were searched with the potential PET-MAD (PET-MAD-S 1.6, learned from r²SCAN without spin), with D3(BJ) added. From 20 choices of reacting atoms it relaxed 212 poses with the bonds half made, tried to climb from 32 of them to saddles, and drove the bonds from 20 other starts, and found 46 paths, repeats included. The choices were of these sorts: at an OH bonded to two Al and one In, with that group's own hydrogen; at an OH bonded to two Al, with that group's own hydrogen; at an OH bonded to two Al and one In, with the proton of a neighbour, an OH bonded to two Al; at an OH bonded to two Al, with the proton of a neighbour, an OH bonded to two Al; at an OH bonded to two Al and one In, with the proton of a neighbour, an OH bonded to two Al and one In. A second learned potential made 168 further searches for saddles. The path that is given began as the second potential's proposal. 9 of the lowest paths were then tried in DFT. The record gives one that runs downhill from the gas if there is one, and otherwise the lowest, preferring those without side reactions. Each saddle has a negative curvature in DFT, and was followed down on both sides. A lower path, or another reaction altogether, may exist.", "zero_point_terms": "They are harmonic, from the vibrations of 13 atoms at and around the reacting bonds, with all the others held. Each is for r²SCAN+rVV10's own states, and needn't suit a method whose value is between others. DFT's are from central differences of 0.03 Å, which soften the turning of an X–H, so that a free H₂'s or HF's reads up to about 200i cm⁻¹. "}, "known_errors": ["This sort of step hasn't been checked against measurements. Where 17 of our saddles' energies from the gas were set against experiments, mostly for small molecules on silicon and metals, r²SCAN+rVV10 was off by 0.38 eV on average (70% of their mean size), and too low in 16. On the same structures the error was 0.30 eV (55%) in rev-vdW-DF2, 0.28 eV (51%) in RPBE. These checks, and any counts of repeated searches, are from calculations in our DFT code, another code. On our DFT code's structures for 81 cases, VASP's barriers and energies differed from that code's by a mean 0.016 eV in r²SCAN+rVV10 (1.4% of their mean size), by 0.009 eV or less in HSE06-D3(BJ) and RPBE (under 1%), and by 0.031 eV in rev-vdW-DF2 (3%). In the 38 quickest of 64 cases that were repeated whole, r²SCAN+rVV10's values differed by a median 0.013 eV (1%). But three of those searches ended with another path or site, and had values up to fourfold, or 1.5 eV, apart.", "In 97 random steps of this kind, searched with one potential, a second search with twice the tries found a path more than 0.1 eV lower, or one with no barrier, in 16, where barriers averaged 0.9 eV. Three slower ones hadn't ended, and neither search can find a mechanism that wasn't among its routes.", "In our DFT code, a finer k-mesh moved barriers and reaction energies by under 0.01 eV on average (under 1%), and by 0.17 eV at most.", "Energies are electronic ones, extrapolated to no smearing, with no zero-point, thermal or entropy terms and no spin–orbit coupling. They hold for this slab and coverage, and the slab's size wasn't varied for this case."], "reacting_bonds": {"site_and_mechanism": "at an OH bonded to two Al and one In, with the proton of a neighbour, an OH bonded to two Al and one In", "bonds_to_form": ["H134–O153"], "bonds_to_break": ["O114–H134"], "pairs_that_the_search_drew_together": ["H148–O114"], "bonds_free_to_break_or_stay": ["In152–O153", "O128–H148"]}, "outcome": "One saddle was found on the path. The path's largest rise is from the surface before the step to the products apart.", "values": [{"quantity": "barrier", "definition": "The energy of the saddle less that of the surface before the step. The path itself starts 0.08 eV above the latter, and no barrier between those two was calculated.", "eV": {"r²SCAN+rVV10": 0.75, "HSE06-D3(BJ)": 0.78, "rev-vdW-DF2": 0.72, "RPBE": 0.77}, "agreement": "The slab's 3 methods with dispersion span 0.06 eV, or 8% of r²SCAN+rVV10's value.", "zero_point_term_to_add_eV": {"r²SCAN+rVV10": -0.1}}, {"quantity": "reverse barrier", "definition": "The energy of the saddle less that of the path's end.", "eV": {"r²SCAN+rVV10": 0.11, "HSE06-D3(BJ)": 0.13, "rev-vdW-DF2": 0.11, "RPBE": 0.18}, "agreement": "The slab's 3 methods with dispersion span 0.02 eV, or 18% of r²SCAN+rVV10's value.", "zero_point_term_to_add_eV": {"r²SCAN+rVV10": -0.09}}, {"quantity": "largest rise", "definition": "Each method's own largest rise from one state to a later one, between the reactants and the products, among the states that it calculated. In r²SCAN+rVV10 it's from the surface before the step to the products apart.", "eV": {"r²SCAN+rVV10": 1.43, "HSE06-D3(BJ)": 1.32, "rev-vdW-DF2": 1.25, "RPBE": 0.84}, "agreement": "The slab's 3 methods with dispersion span 0.18 eV, or 13% of r²SCAN+rVV10's value.", "zero_point_term_to_add_eV": {"r²SCAN+rVV10": -0.1}}, {"quantity": "reaction energy", "definition": "The energy of the products apart less that of the surface before the step. It's negative where the step releases energy. The surface after was relaxed from this path's end, and may not be in its lowest form.", "eV": {"r²SCAN+rVV10": 1.43, "HSE06-D3(BJ)": 1.32, "rev-vdW-DF2": 1.25, "RPBE": 0.84}, "agreement": "The slab's 3 methods with dispersion agree on the sign, and span 0.18 eV, or 13% of r²SCAN+rVV10's value. RPBE, without dispersion, has the same sign as r²SCAN+rVV10.", "zero_point_term_to_add_eV": {"r²SCAN+rVV10": -0.1}}, {"quantity": "reaction energy to the lowest product found", "definition": "The same equation's energy, to the lowest product of a separate search over sites and conformers, which a learned potential proposed and DFT relaxed. No path to that product was calculated. This case's series take this value. Its route or site, before it relaxed: with the In set on three O of the face's, in a search over the places beside its anchor. In it O114 is bonded to H134, Al110 and Al100; O128 is bonded to H148, Al109 and Al100; O132 is bonded to Al106, Al104 and In152; In152 is bonded to O121, O156, O132 and O113.", "eV": {"r²SCAN+rVV10": 0.99, "HSE06-D3(BJ)": 0.85, "rev-vdW-DF2": 1.0, "RPBE": 0.77}, "agreement": "The slab's 3 methods with dispersion agree on the sign, and span 0.15 eV, or 15% of r²SCAN+rVV10's value. RPBE, without dispersion, has the same sign as r²SCAN+rVV10."}, {"quantity": "reaction energy before anything leaves", "definition": "The energy of the path's end less that of the surface before the step.", "eV": {"r²SCAN+rVV10": 0.64, "HSE06-D3(BJ)": 0.65, "rev-vdW-DF2": 0.61, "RPBE": 0.59}, "agreement": "The slab's 3 methods with dispersion agree on the sign, and span 0.04 eV, or 6% of r²SCAN+rVV10's value. RPBE, without dispersion, has the same sign as r²SCAN+rVV10.", "zero_point_term_to_add_eV": {"r²SCAN+rVV10": -0.01}}, {"quantity": "desorption energy of what leaves", "definition": "The energy of the products apart less that of the path's end. It includes the surface's relaxation afterwards, and no barrier to it was searched for.", "eV": {"r²SCAN+rVV10": 0.79, "HSE06-D3(BJ)": 0.67, "rev-vdW-DF2": 0.64, "RPBE": 0.25}, "agreement": "The slab's 3 methods with dispersion agree on the sign, and span 0.15 eV, or 19% of r²SCAN+rVV10's value. RPBE, without dispersion, has the same sign as r²SCAN+rVV10.", "zero_point_term_to_add_eV": {"r²SCAN+rVV10": -0.09}}], "rate_constants": {"about": "log₁₀ of rates in s⁻¹ over one saddle at one site, by harmonic transition-state theory. Each takes its method's energies, and r²SCAN+rVV10's quantum vibrations of the atoms that the zero-point terms cover, with those under 50 cm⁻¹ raised to that. The spread is that of the methods with dispersion. It isn't the whole error, since tunnelling, other paths, anharmonic motion and the other atoms' entropy are left out. None is given where a barrier is too low for the theory, or from a molecule that the method binds by under 3kT. They haven't been checked against measurements, and aren't rates of growth or etching.", "tables": [{"of": "From the surface before the step over the saddle. The products lie above this saddle, so the whole step can be far slower.", "rates": [{"celsius": 100, "log10_per_second": {"r²SCAN+rVV10": 3.9, "HSE06-D3(BJ)": 3.5, "rev-vdW-DF2": 4.3, "RPBE": 3.6}, "spread_in_decades": 0.8}, {"celsius": 200, "log10_per_second": {"r²SCAN+rVV10": 5.7, "HSE06-D3(BJ)": 5.4, "rev-vdW-DF2": 6.1, "RPBE": 5.5}, "spread_in_decades": 0.7}, {"celsius": 300, "log10_per_second": {"r²SCAN+rVV10": 7.0, "HSE06-D3(BJ)": 6.7, "rev-vdW-DF2": 7.3, "RPBE": 6.8}, "spread_in_decades": 0.6}, {"celsius": 400, "log10_per_second": {"r²SCAN+rVV10": 7.8, "HSE06-D3(BJ)": 7.6, "rev-vdW-DF2": 8.1, "RPBE": 7.7}, "spread_in_decades": 0.5}]}, {"of": "Backwards from the path's end over the saddle. The molecule can desorb instead, so this doesn't rank gases by how readily they react.", "rates": [{"celsius": 100, "log10_per_second": {"r²SCAN+rVV10": null, "HSE06-D3(BJ)": 11.7, "rev-vdW-DF2": null, "RPBE": 11.0}}, {"celsius": 200, "log10_per_second": {"r²SCAN+rVV10": null, "HSE06-D3(BJ)": 11.7, "rev-vdW-DF2": null, "RPBE": 11.2}}, {"celsius": 300, "log10_per_second": {"r²SCAN+rVV10": null, "HSE06-D3(BJ)": 11.8, "rev-vdW-DF2": null, "RPBE": 11.4}}, {"celsius": 400, "log10_per_second": {"r²SCAN+rVV10": null, "HSE06-D3(BJ)": 11.8, "rev-vdW-DF2": null, "RPBE": null}}]}]}, "notes": ["HSE06-D3(BJ)'s exact exchange is on VASP's coarser grid (PRECFOCK = Fast). "], "states": {"about": "All of these are r²SCAN+rVV10's, unless a key names another method. An atom's number is its place in the cell, and a bonded neighbour is any atom within about 1.3 times the sum of the covalent radii, which at a saddle can be a mere contact. Energies count from the surface before the step, with any arriving gas far away. An imaginary wavenumber is from DFT's curvature along a direction that the optimiser's model gave, so its size is roughly a lower limit. Stiff vibrations are the harmonic ones above 1300 cm⁻¹, of the atoms around the reacting bonds alone. A slab's gap and edges are those of the whole thin slab at its k-points, surface states and underside included, so they aren't the material's own. Where a molecule has no bound empty level, its LUMO is a state of its box. The dipole is the whole cell's, and is positive where its positive end is on top. Bader's charges are from VASP's smooth valence density, in basins that critic2 found, and in tests lay up to 0.23 e from those of our DFT code (about 6% of Si's, and 10% of H's). ", "in_order": [{"state": "the surface before the step", "is": "a minimum", "energy_eV": 0.0, "lengths_Å": {"H134–O153": 4.43, "O114–H134": 0.98, "H148–O114": 2.75, "In152–O153": 2.01, "O128–H148": 0.98}, "stiff_vibrations_per_cm": [3430, 3491, 3807, 3839], "bonded_neighbours_Å": {"O114": "H134 0.98, Al110 1.85, Al100 2.06, In152 2.24", "O128": "H148 0.98, Al109 1.85, Al100 1.97, In152 2.35", "H134": "O114 0.98", "H148": "O128 0.98", "In152": "O153 2.01, O121 2.04, O156 2.08, O114 2.24, O128 2.35", "O153": "H155 0.96, In152 2.01"}, "bader_charges_e": {"O114": -1.49, "O128": -1.5, "H134": 0.69, "H148": 0.69, "In152": 1.9, "O153": -1.24}, "gap_eV": {"r²SCAN+rVV10": 4.52, "HSE06-D3(BJ)": 5.42}, "band_edges_from_the_vacuum_eV": {"r²SCAN+rVV10": {"highest_filled": -5.77, "lowest_empty": -1.25}, "HSE06-D3(BJ)": {"highest_filled": -6.57, "lowest_empty": -1.16}}, "dipole_e_Å": 0.63}, {"state": "the path's start", "is": "a minimum", "energy_eV": 0.08, "lengths_Å": {"H134–O153": 1.81, "O114–H134": 0.98, "H148–O114": 2.74, "In152–O153": 2.05, "O128–H148": 0.98}, "other_bonds_since_the_reactants": "O113–In152 formed, and O114–In152 parted"}, {"state": "the saddle", "is": "a saddle", "energy_eV": 0.75, "lengths_Å": {"H134–O153": 1.15, "O114–H134": 1.3, "H148–O114": 2.73, "In152–O153": 2.26, "O128–H148": 0.98}, "angles_deg": {"O114–H134–O153": 152, "In152–O153–H134": 72}, "imaginary_wavenumber_per_cm": 575, "stiff_vibrations_per_cm": [1449, 1723, 3451, 3785, 3811], "bonded_neighbours_Å": {"O114": "Al110 1.79, Al100 1.94, In152 2.23", "O128": "H148 0.98, Al109 1.84, Al100 2.09, In152 2.20", "H134": "O153 1.15, In152 2.20", "H148": "O128 0.98", "In152": "O156 2.00, O121 2.02, O128 2.20, O114 2.23, O153 2.26, H134 2.20", "O153": "H155 0.96, H134 1.15, In152 2.26"}, "bader_charges_e": {"O114": -1.51, "O128": -1.48, "H134": 0.65, "H148": 0.69, "In152": 1.9, "O153": -1.28}, "gap_eV": {"r²SCAN+rVV10": 4.19, "HSE06-D3(BJ)": 5.14}, "dipole_e_Å": 0.69}, {"state": "the path's end", "is": "a minimum", "energy_eV": 0.64, "lengths_Å": {"H134–O153": 0.99, "O114–H134": 1.92, "H148–O114": 2.77, "In152–O153": 2.47, "O128–H148": 0.98}, "stiff_vibrations_per_cm": [1625, 3375, 3471, 3791, 3805], "bonded_neighbours_Å": {"O114": "Al110 1.78, Al100 1.92, In152 2.06", "O128": "H148 0.98, Al109 1.84, Al100 2.11, In152 2.24", "H134": "O153 0.99", "H148": "O128 0.98", "In152": "O156 1.99, O121 2.04, O114 2.06, O128 2.24, O153 2.47", "O153": "H155 0.96, H134 0.99, In152 2.47"}, "bader_charges_e": {"O114": -1.5, "O128": -1.49, "H134": 0.7, "H148": 0.68, "In152": 1.88, "O153": -1.3}, "gap_eV": {"r²SCAN+rVV10": 4.11, "HSE06-D3(BJ)": 5.04}, "dipole_e_Å": 0.69}, {"state": "the surface after the step", "is": "a minimum", "lengths_Å": {"H148–O114": 2.79, "O128–H148": 0.98}, "stiff_vibrations_per_cm": [3454, 3807], "bonded_neighbours_Å": {"O114": "Al110 1.78, Al100 1.93, In152 2.03", "O128": "H148 0.98, Al109 1.85, Al100 2.16, In152 2.21", "H148": "O128 0.98", "In152": "O156 1.98, O121 2.02, O114 2.03, O128 2.21"}, "bader_charges_e": {"O114": -1.48, "O128": -1.48, "H148": 0.69, "In152": 1.83}, "gap_eV": {"r²SCAN+rVV10": 3.82, "HSE06-D3(BJ)": 4.83}, "band_edges_from_the_vacuum_eV": {"r²SCAN+rVV10": {"highest_filled": -5.69, "lowest_empty": -1.87}, "HSE06-D3(BJ)": {"highest_filled": -6.47, "lowest_empty": -1.63}}, "dipole_e_Å": 0.67}, {"state": "the leaving gas", "is": "a molecule of H₂O", "lengths_Å": {"H134–O153": 0.96}, "stiff_vibrations_per_cm": [1633, 3780, 3884], "bonded_neighbours_Å": {"H134": "O153 0.96", "O153": "H155 0.96, H134 0.96"}, "bader_charges_e": {"H134": 0.62, "O153": -1.23}, "homo_lumo_gap_eV": {"r²SCAN+rVV10": 7.2, "HSE06-D3(BJ)": 7.95}}]}, "structures": {"about": "Positions in Å of the reacting groups and the atoms that hold them, with the vacuum along +z. The slab is periodic in its plane, so two bonded atoms may be printed a cell apart. The minima and saddles are r²SCAN+rVV10's.", "the path's start": "Al100 1.75 5.19 11.37; Al109 3.63 3.11 11.67; Al110 2.67 7.79 11.73; O113 2.51 2.06 12.69; O114 1.54 6.66 12.56; O121 0.63 4.21 12.56; O128 3.22 4.62 12.66; H134 1.58 6.54 13.53; H148 3.92 5.30 12.74; In152 1.78 3.96 14.19; O153 1.54 5.75 15.16; H155 2.06 5.87 15.96; O156 2.39 2.45 15.39", "the saddle": "Al100 1.74 5.21 11.32; Al109 3.59 3.11 11.70; Al110 2.68 7.77 11.74; O113 2.47 2.01 12.63; O114 1.61 6.64 12.63; O121 0.64 4.24 12.58; O128 3.24 4.64 12.66; H134 1.08 7.09 13.72; H148 3.99 5.28 12.66; In152 1.66 5.01 14.15; O153 0.75 6.97 14.82; H155 1.34 7.49 15.36; O156 2.46 4.27 15.82", "the path's end": "Al100 1.74 5.21 11.31; Al109 3.58 3.12 11.71; Al110 2.66 7.75 11.75; O113 2.46 2.00 12.61; O114 1.57 6.63 12.58; O121 0.64 4.24 12.58; O128 3.23 4.64 12.69; H134 0.87 7.66 14.05; H148 3.98 5.27 12.67; In152 1.59 5.23 14.09; O153 0.77 7.39 14.99; H155 1.46 7.87 15.46; O156 2.12 4.62 15.91"}, "run_times": ["search for the lowest product with the learned potential PET-MAD and D3(BJ), 4 runs (158 to 167 atoms): 467 to 626 s each on 16 vCPUs (AMD EPYC, Intel Xeon).", "first guesses at the step's saddles with the learned potential PET-MAD and D3(BJ), 4 runs (158 to 167 atoms): 597 to 993 s each on 16 vCPUs (AMD EPYC, Intel Xeon).", "relaxations with a learned potential, and not DFT, 4 runs (155 to 162 atoms): 18 to 52 s each on one shared H100.", "checks of the proposed structures with the learned potential PET-MAD and D3(BJ), 5 runs (158 to 167 atoms): 36 to 129 s each on 8 vCPUs (AMD EPYC, Intel Xeon).", "r²SCAN+rVV10 relaxation in VASP, with the learned potential PET-MAD choosing the steps (154 atoms): 700 s on 16 vCPUs (AMD EPYC).", "r²SCAN+rVV10 single point in VASP, after a rough start in RPBE, 27 runs (154 to 162 atoms): 250 to 1,037 s each on 32 vCPUs (AMD EPYC, Intel Xeon).", "r²SCAN+rVV10 relaxation of a molecule in VASP, with the learned potential PET-MAD choosing the steps, 3 runs (3 to 13 atoms): 92 to 1,842 s each on 8 vCPUs (AMD EPYC, Intel Xeon).", "r²SCAN+rVV10 single point of a molecule in VASP, after a rough start in RPBE, 3 runs (3 to 13 atoms): 86 to 201 s each on 8 vCPUs (AMD EPYC, Intel Xeon).", "r²SCAN+rVV10 relaxation in VASP, with the learned potential PET-MAD choosing the steps, 23 runs (155 to 162 atoms): 270 to 984 s each on 32 vCPUs (AMD EPYC, Intel Xeon).", "relaxations with the learned potential PET-MAD and D3(BJ), 4 runs (155 to 162 atoms): 97 to 282 s each on 16 vCPUs (AMD EPYC, Intel Xeon).", "search for the step's paths with the learned potential PET-MAD and D3(BJ) (158 atoms): 3,350 s on 16 vCPUs (Intel Xeon).", "searches for saddles and their ends with a learned potential, and not DFT, 3 runs (158 atoms): 24 to 209 s each on one shared H100.", "turning groups about their bonds, with no energies: 5 s on 4 vCPUs (Intel Xeon).", "r²SCAN+rVV10 search for saddles and their ends in VASP, with the learned potential PET-MAD choosing the steps (158 atoms): 9,640 s on 32 vCPUs (AMD EPYC).", "rev-vdW-DF2 single point in VASP, after a rough start in RPBE, 5 runs (155 to 158 atoms): 196 to 344 s each on 16 vCPUs (AMD EPYC, Intel Xeon).", "RPBE single point in VASP, after a rough start in RPBE, 5 runs (155 to 158 atoms): 249 to 321 s each on 16 vCPUs (AMD EPYC, Intel Xeon).", "HSE06-D3(BJ) single point in VASP, after a rough start in RPBE, 5 runs (155 to 158 atoms): 569 to 1,084 s each on 32 vCPUs (AMD EPYC, Intel Xeon).", "rev-vdW-DF2 single point of a molecule in VASP, after a rough start in RPBE (3 atoms): 29 s on 8 vCPUs (AMD EPYC).", "RPBE single point of a molecule in VASP, after a rough start in RPBE (3 atoms): 16 s on 8 vCPUs (AMD EPYC).", "HSE06-D3(BJ) single point of a molecule in VASP, after a rough start in RPBE (3 atoms): 23 s on 8 vCPUs (AMD EPYC).", "r²SCAN+rVV10 force constants by finite differences in VASP, 4 runs (155 to 158 atoms): 6,880 to 8,064 s each on 32 vCPUs (AMD EPYC, Intel Xeon).", "r²SCAN+rVV10 force constants by finite differences in VASP (3 atoms): 313 s on 8 vCPUs (AMD EPYC)."]}